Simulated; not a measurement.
{"property": "core-level binding energies and their shifts (XPS)", "surface": "bare Ir(111)", "species": "N2 (nitrogen), adsorbed whole. 1 of its N is bonded to 1 Ir of the surface.", "series": ["Core levels after adsorption of light diatomic gases on bare Ir(111), changing the molecule", "Core levels after adsorption of N2 on the close-packed faces of bare metals, changing the metal"], "slab": "The slab was cut from the bulk crystal, with 4 atomic layers. The lowest 2 are held at the bulk's places. Here its cell has 64 Ir and 2 N in all, on 1.02 nm², which makes 0.98 of the added species per nm².", "definition": "A binding energy is the energy that takes one electron out of that atom's core shell, with the other electrons relaxed and the nuclei held, as in the main line of an X-ray photoelectron spectrum (XPS). It counts from the Fermi level. For a shift from a gas, the clean face's work function is added. A shift is this line less the other, so that a positive one is a higher binding energy. Its initial-state part is the change in the depth of the shell's Kohn–Sham level without a hole, and its final-state part is the rest, which is negative where the hole is better screened. Satellites, multiplets and vibrations are left out.", "method": "Plane-wave PAW DFT in VASP 6.6.1, in r²SCAN, RPBE and PBEsol, all on that one structure, with a cutoff of 450 eV, real-space projectors, Gaussian smearing of 0.15 eV, a shifted 3×3 mesh, and the Coulomb kernel cut off across the vacuum. The PAW files are Ir and N_GW. Each energy is the difference of two self-consistent total energies, with and without the hole (ΔSCF). The hole is spherical and has no spin, and the rest of the core is frozen. The runs have no spin. The electron goes to the Fermi level. Our own classical correction, for a charge and its mirror image with the calculated dipole, takes out the repulsion of the hole's periodic images. Charges are Bader's, from critic2, and count the hole's own. They're only a rough guide to a shift, since a hole makes its atom's basin swell, and the border between two atoms of one element moves easily. So a species' gain of Bader electrons overstates what the hole draws from the slab, most of all where its atom is bonded to the surface. A bond here is a distance within about 0.4 Å of the sum of two covalent radii.", "scale": "The calculation gives only differences, so each functional is made to match one measured line of each element, which no shift depends on: N 1s at 405.52 eV in NH3 gas (as given by Jana and Herbert, 2023); Ir 4f7/2 at 60.8 eV from the Fermi level in iridium (as given by the X-Ray Data Booklet).", "known_errors": "Our lab check was on faces of metals, clean and with atoms or small molecules. r²SCAN missed 19 measured shifts of the substrate's own top atoms by 0.07 eV on average, or 20% of their mean size (RPBE by 0.06 eV and PBEsol by 0.06 eV), and by 0.1 at most, and had the right sign in 15 of the 15 of 0.2 eV or more. It missed 34 binding energies by 0.20 eV on average, or 0.05% (RPBE by 0.26 eV and PBEsol by 0.27 eV), and by 0.7 at most. In a change of those from one species or surface to another it missed by 0.29 eV, or 23% of the changes' mean size. That met our own marks. On the molecules by which we chose the PAW files, r²SCAN's shifts differed on average from those of all-electron PySCF, whose whole core relaxes, by 0.04 eV for N (1%; 8 molecules; 0.02 eV in the final-state part alone). No all-electron calculation has tested the frozen core of Ir. In tests on Al, Cu or Ru, a line moved by 0.02 eV on average and 0.07 at most with the holes twice as far apart, at the same coverage (6 holes, in PBEsol); by 0.01 eV on average and 0.02 at most with a finer k-mesh (6 holes, in PBEsol); by 0.04 eV on average and 0.14 at most with a cutoff of 600 eV and exact projectors (6 holes, in r²SCAN). At the top of a tall species the holes' distance moved one by 0.11 eV. No thicker slab of a metal was tested. No shift of a surface species from a free molecule was checked against measurements, and such a one also has the error of the face's vacuum level. The lines are for this coverage, and include the field of the species in the other cells. In three PBEsol tests outside metals, a quarter of the coverage moved a line by 0.14 to 0.37 eV, or 14 to 27% of the species' change to the vacuum level. A line also depends on its structure: bonds 0.02 Å shorter moved one molecule's Hf 4f by 0.22 eV.", "substrate": {"about": "Its own lines are of a hole in a supercell of 64 atoms of the bulk crystal, at the slab's calculated lattice. The scales' crystals have lattices of their own, so even a pure metal's line can differ a little from the one that sets its scale.", "binding_energy_eV": {"Ir 4f7/2": {"r²SCAN": 60.81, "RPBE": 60.81, "PBEsol": 60.81}}, "clean_face's_work_function_eV": {"r²SCAN": 5.56, "RPBE": 5.35, "PBEsol": 5.64}, "work_function_with_the_species_in_r²SCAN_eV": 5.49}, "lines": [{"line": "N 1s", "atom": "N1", "which_is": "N in N2, bonded to N, and to Ir of the surface", "atoms_like_it_with_itself": 1, "bond_lengths_ang": {"N": [1.11], "surface Ir": [1.92]}, "height_over_the_clean_face's_outermost_heavy_atom_ang": 2.1, "binding_energy_eV": {"r²SCAN": 400.66, "RPBE": 400.45, "PBEsol": 400.61}, "shifts": [{"from": "free N2's N bonded to N", "eV": {"r²SCAN": -3.66, "RPBE": -3.88, "PBEsol": -3.63}, "initial-state_part_in_r²SCAN_eV": 1.69, "final-state_part_in_r²SCAN_eV": -5.35}], "in_r²SCAN": {"bader_charge_without_and_with_the_hole_e": [-0.51, -0.78], "species'_gain_of_bader_electrons_with_the_hole": 0.91, "correction_for_the_hole's_images_already_included_eV": 0.0}}, {"line": "N 1s", "atom": "N2", "which_is": "N in N2, bonded to N", "atoms_like_it_with_itself": 1, "bond_lengths_ang": {"N": [1.11]}, "height_over_the_clean_face's_outermost_heavy_atom_ang": 3.2, "binding_energy_eV": {"r²SCAN": 398.93, "RPBE": 398.8, "PBEsol": 398.92}, "shifts": [{"from": "free N2's N bonded to N", "eV": {"r²SCAN": -5.38, "RPBE": -5.52, "PBEsol": -5.32}, "initial-state_part_in_r²SCAN_eV": 0.46, "final-state_part_in_r²SCAN_eV": -5.84}], "in_r²SCAN": {"bader_charge_without_and_with_the_hole_e": [0.35, -0.57], "species'_gain_of_bader_electrons_with_the_hole": 0.96, "correction_for_the_hole's_images_already_included_eV": 0.0}}, {"line": "Ir 4f7/2", "atom": "Ir3", "which_is": "surface Ir bonded to 9 Ir, and to N of the species", "atoms_like_it_with_itself": 1, "bond_lengths_ang": {"Ir": "2.74 to 2.79", "species N": [1.92]}, "height_over_the_clean_face's_outermost_heavy_atom_ang": 0.2, "binding_energy_eV": {"r²SCAN": 60.94, "RPBE": 60.93, "PBEsol": 60.92}, "shifts": [{"from": "the substrate's own line", "eV": {"r²SCAN": 0.13, "RPBE": 0.12, "PBEsol": 0.12}, "initial-state_part_in_r²SCAN_eV": -0.05, "final-state_part_in_r²SCAN_eV": 0.18}], "in_r²SCAN": {"bader_charge_without_and_with_the_hole_e": [0.16, 0.01], "correction_for_the_hole's_images_already_included_eV": 0.0}}], "agreement_of_the_functionals": {"shifts_whose_sign_they_agree_on": 3, "shifts_whose_sign_they_disagree_on": 0, "their_mean_span": "0.16 eV, or 5% of the shifts' mean size"}, "clean_face's_top_atoms'_binding_energies_in_r²SCAN_eV": ["Ir bonded to 9 Ir, 0.0 Å deep: 60.34", "Ir bonded to 12 Ir, 2.2 Å deep: 60.96"], "structure": {"about": "In Å, with z along the outward normal. The atoms with lines are numbered, and the rest of the species and the slab's nearest atoms follow.", "cell_ang": [[10.844, 0.0, 0.0], [-5.422, 9.391, 0.0], [0.0, 0.0, 20.0]], "atoms": ["N1 0.00 0.00 0.00", "N2 0.00 0.00 1.11", "Ir3 0.00 0.00 -1.92", "Ir 1.38 -2.37 -2.09", "Ir 2.74 0.00 -2.09", "Ir 1.37 2.37 -2.09", "Ir -1.37 -2.37 -2.09", "Ir -1.36 2.37 -2.09", "Ir -2.74 -0.01 -2.09", "Ir 0.00 -1.55 -4.24", "Ir 1.35 0.77 -4.24", "Ir -1.34 0.77 -4.24"]}, "run_times": ["the ground state of a slab in VASP, in PBEsol and then RPBE and then r²SCAN (66 atoms): 1,594 s on 16 vCPUs (AMD EPYC).", "a core hole of a slab in VASP, in PBEsol and then RPBE and then r²SCAN, 3 runs (66 atoms): 1,358 to 3,556 s each on 16 vCPUs (AMD EPYC)."]}